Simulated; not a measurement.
{"formula": "Ca2ScGaS5", "space_group": "Cmc2_1", "property": "piezoelectric response", "method": {"name": "r²SCAN, from the Berry phases and stresses of strained cells, the Born charges and the vibrations at Γ, at 0 K", "program": "dft", "known_error": "In our tests of r²SCAN on three crystals like wurtzite, d₃₃ was 2 to 20% from the measured one, and a soft crystal's coefficients, or those whose electrons' and atoms' parts largely cancel, can be much further off."}, "notes": ["The coefficients are the independent ones of one domain, in Voigt's notation, with x along a and y in the plane of a and b. e is for a held strain, and d for a free crystal. Both change sign in the inverted crystal.", "The remaining notes are on the crystal's structure and ground state.", "The gap in r²SCAN is typically 20 to 30% too narrow, by our tests."], "values": {"largest_longitudinal_e_C_per_m2": 0.54, "largest_longitudinal_d_pC_per_N": 7.9, "largest_shear_d_pC_per_N": 8.0, "size_of_hydrostatic_d_pC_per_N": 7.2, "largest_longitudinal_g_mV_m_per_N": 54.0, "largest_thickness_coupling_k2_percent": 2.5, "largest_shear_thickness_coupling_k2_percent": 1.7, "largest_clamped_film_e31f_C_per_m2": 0.16, "largest_harvesting_figure_GPa": 0.18, "e_C_per_m2": {"e15": 0.29, "e24": 0.05, "e31": 0.34, "e32": 0.23, "e33": 0.51}, "d_pC_per_N": {"d15": 8.0, "d24": 1.8, "d31": 1.5, "d32": -2.1, "d33": 7.9}, "elastic_constants_GPa": {"C11": 136, "C12": 29.7, "C13": 26.4, "C22": 85.1, "C23": 46.6, "C33": 73.0, "C44": 30.1, "C55": 36.9, "C66": 34.3}}, "structure": {"cell": {"a": 3.762, "b": 16.899, "c": 11.946}, "sites": [["Ca", "4a", 0, 0.1141, 0], ["Ca", "4a", 0, 0.1299, 0.3563], ["Sc", "4a", 0, 0.2108, 0.6486], ["Ga", "4a", 0, 0.4425, 0.2409], ["S", "4a", 0, 0.0482, 0.6309], ["S", "4a", 0, 0.289, 0.0045], ["S", "4a", 0, 0.3119, 0.3007], ["S", "4a", 0, 0.3567, 0.6725], ["S", "4a", 0, 0.497, 0.9045]], "relaxed_in": "r²SCAN", "starting_structure": "a calculated one from the Alexandria database"}, "ground_state": {"method": "r²SCAN", "program": "dft", "energy_above_hull_meV_per_atom": 31, "magnetic_order": "none"}, "notes_on_the_results": {"notes": ["The longitudinal e is largest in size along (x, y, z) = (0.51, 0.00, 0.86), at +0.54 C/m². Of that, +0.13 comes from the electrons with the atoms held, and +0.41 from the atoms' shifts.", "A plate's most nearly longitudinal thickness vibration has a coupling k² of up to 2.5%, with the plate's normal along c. Along it, the static permittivity with the cell held is 16.0, and the stiffness against stretching is 73 GPa. A shear thickness vibration's k² is up to 1.7%, with the normal along a. Its motion is along (x, y, z) = (0.00, 0.00, 1.00), with an e of 0.29 C/m² in size and a stiffness at zero field of 36.9 GPa. The static permittivity along that normal is 15.5.", "In a film that its substrate holds in the plane, the transverse coefficient e₃₁,f, which is the charge on its faces for a stretch in the plane, is up to 0.16 C/m² in size, with the film's normal along (x, y, z) = (0.00, 0.59, 0.81). With that normal, e₃₁,f is +0.16 C/m² for a stretch along (x, y, z) = (1.00, 0.00, 0.00), against +0.07 for one across that. Of the +0.16, +0.20 comes from the electrons with the atoms held, and −0.04 from the atoms' shifts. The harvesting figure e₃₁,f²/ε is up to 0.18 GPa, with the normal along (x, y, z) = (0.00, 0.59, 0.81), where the film's relative permittivity is 16.4.", "In size, the largest longitudinal d is 7.9 pC/N, along c. The largest voltage coefficient g of a plate with electrodes on its faces, which is d over the free crystal's permittivity, both along its normal, is 54.0 mV m/N, along c. The largest shear coefficient of any cut is 8.0 pC/N in size, with the field along a, and the shear in a plane that contains the field. The hydrostatic coefficient, which is the polarisation that an equal pressure on all sides gives, is 7.2 pC/N in size. For a field along the polar axis, in whichever sense gives the larger result, the least of the three principal strain coefficients is −2.1 pC/N."]}, "run_times": {"this_property": ["r²SCAN DFPT Γ-point phonons, permittivity and Born charges with their ground state (18 atoms, 81 k-points, further k-points of its own for the field's response): 93 s on 16 vCPUs (AMD EPYC).", "r²SCAN single point with Berry-phase polarisation, 7 runs (18 atoms, 147 k-points): 15 to 26 s each on 16 vCPUs (AMD EPYC), summing to 2.3 min.", "Together these used 62 vCPU-minutes."]}}